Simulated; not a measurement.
{"formula": "RbTlCdO2", "space_group": "C2/m", "property": "relaxed structure and formation energy", "method": {"name": "r²SCAN+rVV10", "program": "our DFT code"}, "notes": ["A learned potential took the relaxation's first steps, and DFT finished it. No distortion of lower symmetry was looked for, except any that an order of spins or orbitals brings, so the crystal may be unstable against one.", "The values with spin–orbit coupling rest on a further run, with no atom moved. All the others leave it out. In our tests on six compounds, our DFT code and VASP differed by 0.01 eV per atom on average in the coupling's effect on the formation energy.", "The hull is built from a list of measured and predicted phases of these elements, in the same method. Most of those were relaxed by a learned potential and then loosely by DFT, which in a few left the potential's cell as it was.", "Without spin–orbit coupling, which lowers free atoms of Tl, Pb, Bi and Po, the cohesive energy is too high.", "A label such as O1 counts that element's sites, in the structure's order.", "The formation energy is relative to bcc Rb, hcp Tl, hcp Cd and O₂ molecules.", "Our list of phases has no other structure of this formula, so none was compared.", "The gap of an oxide of Zn, Cd, In or tetravalent Sn in r²SCAN+rVV10 is often half the real one."], "values": {"formation_energy_eV_per_atom": -1.076, "energy_above_hull_meV_per_atom": 117, "cohesive_energy_eV_per_atom": 3.12, "band_gap_eV": 1.47, "gap_is_direct": false, "least_direct_gap_eV": 1.62, "density_g_per_cm3": 6.55, "volume_Å3_per_atom": 22.01, "magnetic_order": "none", "formation_energy_with_spin_orbit_eV_per_atom": -1.056, "band_gap_with_spin_orbit_eV": 1.46, "least_direct_gap_with_spin_orbit_eV": 1.61, "dimensions_of_bonding": 3, "is_polar": false, "nearest_neighbours_Å": {"Cd–O": 2.14, "Tl–O": 2.37, "Rb–O": 2.68}, "neighbours": {"Rb": "4 O (1 at 2.68, 2 at 2.95 and 1 at 3.19 Å) [RbO₄, all to one side, with angles of 73, 80, 82 and 132°]", "Tl": "3 O (1 at 2.37 and 2 at 2.50 Å) [TlO₃ trigonal pyramid]", "Cd": "4 O (2 at 2.14, 1 at 2.22 and 1 at 2.34 Å) and 1 Cd at 2.86 Å [CdO₄, with angles of 97, 102, 115 and 124°]", "O1": "2 Cd at 2.14 Å (124° apart), 1 Tl at 2.37 Å and 2 Rb at 2.68 and 3.19 Å", "O2": "2 Cd at 2.22 and 2.34 Å, 2 Tl at 2.50 Å and 2 Rb at 2.95 Å"}, "shortest_distances_of_other_pairs_Å": {"Tl–Cd": 3.22, "Rb–Cd": 3.4, "Rb–Tl": 3.46, "Rb–Rb": 3.79, "Tl–Tl": 3.79}, "lowest_mixture_of_other_formulas": [{"formula": "RbTlO", "space_group": "C2/m", "share_of_atoms": 0.6, "formation_energy_eV_per_atom": -1.111, "structure_is_from": "the Materials Project"}, {"formula": "CdO", "space_group": "Fm-3m", "share_of_atoms": 0.4, "formation_energy_eV_per_atom": -1.313, "structure_is_from": "the Materials Project"}], "energy_above_that_mixture_meV_per_atom": 117}, "structure": {"cell": {"a": 17.217, "b": 3.792, "c": 7.438, "beta": 114.97}, "sites": [["Rb", "4i", 0.1301, 0, 0.2478], ["Tl", "4i", 0.183, 0, 0.7517], ["Cd", "4i", 0.4745, 0, 0.2901], ["O", "4i", 0.0691, 0, 0.8515], ["O", "4i", 0.3927, 0, 0.4746]], "relaxed_in": "r²SCAN+rVV10", "before_relaxation": {"source": "a calculated one from the Alexandria database", "space_group": "C2/m", "cell": {"a": 18.118, "b": 3.834, "c": 7.64, "beta": 111.3}, "sites": [["Rb", "4i", 0.1274, 0, 0.2232], ["Tl", "4i", 0.1728, 0, 0.7109], ["Cd", "4i", 0.4748, 0, 0.2951], ["O", "4i", 0.0696, 0, 0.8417], ["O", "4i", 0.3996, 0, 0.4994]]}}, "notes_on_the_results": {"notes": ["Through its 3 O, Tl shares edges with 2 Cd, and corners with 2 Tl (Tl–O–Tl 98°) and 2 Cd. Through its 4 O, Cd shares edges with 2 Tl and 1 Cd, and corners with 2 Tl and 2 Cd (Cd–O–Cd 124°). That count leaves out Rb.", "The strongest bonds, judged by their lengths, form a three-dimensional network only if contacts that aren't among the listed neighbours are counted too, of which the shortest is Rb–Tl at 3.73 Å.", "No moments survive from a start with parallel spins.", "The band gap is indirect, from a point near k = (1, 0.25, −0.49) to a point near k = (1, 0, −0.12). The least direct gap lies at a point near k = (0.92, 0, −0.17). Here k is in the reciprocal axes of the conventional cell."], "on_the_method": {"known_error": "On compounds with a large volume per atom in our tests, it missed measured formation enthalpies by 0.06 eV per atom and volumes by 1.7% on average. Its competing phases and elements may have used any of our builds. Put on one zero, their energies agreed within 0.13 meV per atom in nine of ten, but about one magnetic run in fifty ended in another state."}}, "run_times": {"relaxation_and_ground_state": ["The learned potential PET-MAD, first guess at the structure, which DFT may not use (10 atoms): 8 s on 4 vCPUs (AMD EPYC).", "Our DFT code, r²SCAN+rVV10 single point, 2 runs (10 atoms): 10 s (36 k-points) and 14 s (48 k-points, spin-polarised) on 4 vCPUs (Intel Xeon).", "Our DFT code, r²SCAN+rVV10 single point (10 atoms, 200 k-points): 8 s on 16 vCPUs (Intel Xeon).", "Our DFT code, r²SCAN+rVV10 relaxation, 2 runs (10 atoms, 48 k-points): 3 s (2 steps) and 5 s (8 steps) on 16 vCPUs (AMD EPYC).", "Our DFT code, r²SCAN+rVV10 single point with band energies (10 atoms, 48 k-points, bands at 87 k-points): 8 s on 16 vCPUs (Intel Xeon).", "Our DFT code, r²SCAN+rVV10 single point with band energies, 2 runs (10 atoms, 48 k-points): 15 s (bands at 15 k-points) and 19 s (bands at 40 k-points) on 4 vCPUs (Intel Xeon).", "Our DFT code, r²SCAN+rVV10+SOC single point with band energies (10 atoms, 36 k-points, bands at 13 k-points): 8 s on 16 vCPUs (Intel Xeon).", "Together these used 13 vCPU-minutes."]}}